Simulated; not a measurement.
{"formula": "GdBi2AuO6", "space_group": "P2/m", "property": "relaxed structure and formation energy", "method": {"name": "r²SCAN", "program": "dft", "known_error": "On oxides and halides in our tests, it missed measured formation enthalpies by 0.07 eV per atom and volumes by 1% on average. Its competing phases and elements may have used any of our builds. Put on one zero, their energies agreed within 0.13 meV per atom in nine of ten, but about one magnetic run in fifty ended in another state."}, "notes": ["A learned potential took the relaxation's first steps, and DFT finished it. No distortion of lower symmetry was looked for, except any that an order of spins or orbitals brings, so the crystal may be unstable against one.", "The values with spin–orbit coupling rest on a further run, with no atom moved and the spins started along c. All the others leave it out. In our tests on four compounds of Pb, formation energies lay 0.12 eV per atom below measured enthalpies on average without the coupling, and 0.03 below with it.", "The hull is built from a list of measured and predicted phases of these elements, in the same method. Most of those were relaxed by a learned potential and then loosely by DFT, which in a few left the potential's cell as it was.", "In our tests the cohesive energies of 22 transition metals missed by 0.4 eV per atom on average, and a compound carries its elements' errors in proportion.", "Without spin–orbit coupling, which lowers free atoms of Tl, Pb, Bi and Po, the cohesive energy is too high.", "A label such as O1 counts that element's sites, in the structure's order.", "Our list of phases has no other structure of this formula, so none was compared.", "Its gap is called direct or indirect in the zone of the magnetic cell, which is twice as large as the crystal's primitive cell and folds its bands.", "The gap in r²SCAN is typically 20 to 30% too narrow, by our tests.", "r²SCAN can choose the wrong magnetic order, or give one to a crystal that really has none."], "structure": {"cell": {"a": 3.929, "b": 5.606, "c": 6.921, "beta": 98.76}, "sites": [["Gd", "1a", 0, 0, 0], ["Bi", "2n", 0.4028, 0.5, 0.7413], ["Au", "1c", 0, 0, 0.5], ["O", "2j", 0.5, 0.2613, 0], ["O", "4o", 0.0638, 0.2399, 0.2942]], "relaxed_in": "r²SCAN", "before_relaxation": {"source": "a calculated one, made by putting other elements into a structure from the Materials Project or the Crystallography Open Database and relaxing it with the learned potential PET-OMat", "space_group": "P2/m", "cell": {"a": 3.951, "b": 5.653, "c": 7.021, "beta": 98.31}, "sites": [["Gd", "1a", 0, 0, 0], ["Bi", "2n", 0.4117, 0.5, 0.7422], ["Au", "1c", 0, 0, 0.5], ["O", "2j", 0.5, 0.2589, 0], ["O", "4o", 0.0625, 0.2388, 0.2937]]}}, "values": {"formation_energy_eV_per_atom": -1.674, "energy_above_hull_meV_per_atom": 0, "cohesive_energy_eV_per_atom": 4.58, "band_gap_eV": 1.27, "gap_is_direct": false, "least_direct_gap_eV": 1.59, "density_g_per_cm3": 9.57, "volume_Å3_per_atom": 15.07, "magnetic_order": "antiferromagnetic", "kind_of_order_is_decided_in_this_method": true, "net_moment_μB_per_formula_unit": 0.0, "formation_energy_with_spin_orbit_eV_per_atom": -1.593, "band_gap_with_spin_orbit_eV": 1.27, "dimensions_of_bonding": 3, "is_polar": false, "nearest_neighbours_Å": {"Au–O": 2.0, "Bi–O": 2.22, "Gd–O": 2.42}, "neighbours": {"Gd": "8 O (4 at 2.42 and 4 at 2.45 Å) [GdO₈ cube]", "Bi": "6 O (2 at 2.22, 2 at 2.33 and 2 at 2.60 Å)", "Au": "4 O at 2.00 Å [AuO₄ square, angles 84 to 96°]", "O1": "2 Bi at 2.22 Å (106° apart) and 2 Gd at 2.45 Å", "O2": "1 Au at 2.00 Å, 2 Bi at 2.33 and 2.60 Å and 1 Gd at 2.42 Å"}, "shortest_distances_of_other_pairs_Å": {"Gd–Au": 3.46, "Bi–Au": 3.51, "Bi–Bi": 3.54, "Gd–Bi": 3.8, "Gd–Gd": 3.93, "Au–Au": 3.93}, "lowest_mixture_of_other_formulas": [{"formula": "Bi4Au2O9", "space_group": "Pbca", "share_of_atoms": 0.409, "formation_energy_eV_per_atom": -0.959, "structure_is_from": "the Materials Project"}, {"formula": "Gd3Bi5O12", "space_group": "I-43m", "share_of_atoms": 0.364, "formation_energy_eV_per_atom": -2.237, "structure_is_by_analogy": true}, {"formula": "GdAuO3", "space_group": "Pbcm", "share_of_atoms": 0.227, "formation_energy_eV_per_atom": -2.036, "structure_is_by_analogy": true}], "energy_above_that_mixture_meV_per_atom": -6}, "notes_on_the_results": {"notes": ["The lowest orders that were compared lie within 1 meV per magnetic atom of each other, so in this method the crystal would order only below about 10 K, if at all, unless other pairs of spins couple more strongly.", "Through its 8 O, Gd shares edges with 2 Gd, 8 Bi and 2 Au. Through its 6 O, Bi shares edges with 4 Gd and 3 Bi, and corners with 4 Au. Through its 4 O, Au shares edges with 2 Gd, and corners with 8 Bi.", "The formation energy is relative to ferromagnetic hcp Gd, rhombohedral Bi, fcc Au and O₂ molecules.", "The relaxed crystal is itself among the listed phases, one from our own calculations."]}, "run_times": {"relaxation_and_ground_state": ["r²SCAN single point, 13 runs (spin-polarised): from 11 s (10 atoms, 40 k-points, light settings) to 29 s (20 atoms, 24 k-points, light settings) on 4 vCPUs (Intel Xeon), summing to 4.3 min.", "r²SCAN single point, 3 runs (spin-polarised): from 17 s (10 atoms, 300 k-points) to 28 s (20 atoms, 144 k-points) on 16 vCPUs (Intel Xeon), summing to 63 s.", "r²SCAN relaxation (10 atoms, 60 k-points, spin-polarised, 7 steps): 8 s on 16 vCPUs (AMD EPYC).", "r²SCAN single point with band energies, 3 runs (20 atoms, spin-polarised): from 15 s (3×3×3 k-mesh, bands at 12 k-points) to 53 s (144 k-points, bands at 79 k-points) on 16 vCPUs (Intel Xeon), summing to 93 s.", "r²SCAN+SOC single point with band energies (20 atoms, 3×3×3 k-mesh, bands at 12 k-points): 55 s on 16 vCPUs (Intel Xeon).", "Together these used 76 vCPU-minutes."]}}